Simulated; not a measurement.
{"formula": "Cd2ZnSe2S", "space_group": "Cmc2_1", "property": "point defect", "of": {"defect": "Al on Zn's site"}, "method": {"name": "HSE06 supercell at one k-point, with the atoms held where r²SCAN+rVV10 left them after a search in PBEsol, and corrected for its size", "program": "VASP 6.6.1, with our DFT code for the band gap and the permittivities, and pydefect 0.10.1 for the correction"}, "notes": ["Charges from +1 to −1 were calculated, in a supercell of 48 atoms whose images lie 9.8 Å apart. There, at one mean-value k-point, away from Γ, VASP relaxed eleven defect structures with PBEsol, and then, with r²SCAN+rVV10, the best at each charge that the defect held. A relaxation stops, often at its first step in the second functional, once it is predicted to gain under 4 meV more in the first or 8 meV in the second, and that gain is counted. One that runs out of steps may have up to 50 meV left. The size correction (after Kumagai and Oba) uses a static permittivity of 9.2 to 9.8 by axis.", "Only the nearest neighbours are listed, so longer bonds may be left out.", "A shallow level's depth isn't the hybrid's own, since the model takes its mass and permittivity from the study in r²SCAN.", "The remaining notes are on the crystal's structure and ground state.", "The gap in r²SCAN+rVV10 is typically 20 to 30% too narrow, by our tests."], "caution": "Some of these results are doubtful; see the notes after them.", "values": {"host_band_gap_eV": 2.03, "stable_charges": [1, 0], "transition_levels": [{"charges": "+1/0", "above_valence_band_eV": 2.0, "below_conduction_band_eV": 0.02, "kind": "shallow donor"}]}, "structure": {"cell": {"a": 12.505, "b": 7.166, "c": 6.708}, "sites": [["Cd", "8b", 0.1588, 0.1754, 0], ["Zn", "4a", 0, 0.3515, 0.4833], ["Se", "8b", 0.1557, 0.1793, 0.6059], ["S", "4a", 0, 0.3563, 0.1348]], "relaxed_in": "r²SCAN+rVV10", "starting_structure": "a calculated one from the Alexandria database"}, "ground_state": {"method": "r²SCAN+rVV10", "program": "our DFT code", "energy_above_hull_meV_per_atom": 22, "magnetic_order": "none"}, "notes_on_the_results": {"notes": ["VASP then ran HSE06 on two of the defect's structures and on the perfect cell, with the atoms held. Those are the states that were stable in r²SCAN or might become so, and the hybrid hasn't tested any other charge. The valence-band top is the perfect cell's highest level, moved by r²SCAN's step from its k-point to the true top, and the gap of 2.0 eV is HSE06's by our DFT code.", "As the Fermi level rises through the gap, the defect's charge goes from +1 to 0. (+1/0) is shallow: no deeper state of its electron was found, and a hydrogen-like model with a calculated band mass of 0.14 free-electron masses binds it by roughly 0.021 eV. No negative state was found to be stable in the gap.", "Counting from the valence-band top, the study from r²SCAN+rVV10's energies, in the same gap, has (+1/0) shallow, about 0.021 eV from the conduction-band bottom by a hydrogen-like model.", "At a charge of +1, it has 2 S at 2.27 Å and 2 Se at 2.39 Å, where Zn had 2 S at 2.33 Å and 2 Se at 2.45 Å.", "In HSE06 some of the charge is in a band at a charge of 0, so that state is left out.", "At a charge of −1 the extra electrons spread widely from each of the search's usual starting structures that settled in PBEsol, whose conduction band lies too low. So four distorted starting structures were relaxed again at a k-point where that band lies 1.04 eV higher. The lowest structure that kept those electrons localised was relaxed in r²SCAN+rVV10 at the usual k-point, and kept them there too.", "These further numbers aren't settled. A state at a charge of 0 isn't counted, since some of the charge is in a band. If it is counted, then by HSE06's own states, at +1 and 0, (+1/0) lies 0.74 eV inside the conduction band. The energy of so spread an electron depends on the cell. At its one k-point, the perfect crystal's lowest empty level lies 1.06 eV above the conduction-band bottom, and the electron gains up to 0.11 eV by exchange with itself."], "on_the_method": {"known_error": "Twenty donors' levels were 0.13 eV from measured ones on average, but the eight deeper than 0.1 eV were 0.3 off and the worst 1.2."}}, "run_times": {"this_property": ["Our DFT code, r²SCAN single point, 2 runs (12 atoms): 9 s (36 k-points) and 20 s (128 k-points) on 4 vCPUs (AMD EPYC).", "Our DFT code, r²SCAN single point with band energies, 3 runs (12 atoms, 36 k-points): from 10 s (bands at 4 k-points) to 27 s (bands at 57 k-points) on 4 vCPUs (AMD EPYC), summing to 47 s.", "Our DFT code, HSE06 single point (12 atoms, 36 k-points): 69 s on 16 vCPUs (AMD EPYC).", "Our DFT code, r²SCAN single point with band energies (12 atoms, 64 k-points, bands at 4 k-points): 20 s on 4 vCPUs (AMD EPYC).", "Our DFT code, r²SCAN DFPT Γ-point phonons, permittivity and Born charges with their ground state (12 atoms, 72 k-points, 6×6×6 k-mesh for the density and further k-points of its own for the field's response): 2.7 min on 16 vCPUs (AMD EPYC).", "pydefect, finite-size charge corrections, 12 runs: 2 to 3 s each on 4 vCPUs, summing to 28 s.", "Its runs, timed or not, include those on the perfect crystal, and the semilocal search for the defect's structures."]}}